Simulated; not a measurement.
{"material": "amorphous Hf₅₆Zr₃₉Ti₅ oxide", "nominal_atomic_percent": {"Hf": 18.67, "O": 66.67, "Ti": 1.67, "Zr": 13.0}, "how_its_cells_were_made": "The learned potential PET-MAD-S 1.6 cooled 6 melts of about 100 atoms (starting temperature 4300 to 4500 K) at 94 to 290 K/ps, with its pressure corrected to DFT's, to 45% of their starting temperature, and then to 300 K in a few ps. VASP, in r²SCAN+rVV10 without spin, then relaxed each glass's atoms and volume at 0 K. Springs kept the hot anions from pairing. So fast a quench leaves more disorder than a real glass has, and the composition may really crystallise or unmix.", "cell": "Number 5 of 6. One cell's values scatter about the glass's.", "atoms_in_the_cell": {"Hf": 19, "O": 66, "Ti": 1, "Zr": 13}, "structure": {"method": "A learned potential's quench, last relaxed in r²SCAN+rVV10 by our DFT code.", "cubic_cell_side_angstrom": 10.619, "positions_angstrom": {"Hf": [[4.67, 4.31, 9.79], [5.16, 6.71, 4.11], [5.1, 1.51, 1.54], [1.04, 9.72, 5.24], [2.01, 2.43, 7.84], [4.01, 9.31, 5.82], [6.73, 3.79, 4.15], [1.86, 4.39, 4.97], [2.49, 7.06, 7.71], [9.78, 4.51, 2.92], [4.25, 1.87, 5.23], [9.92, 10.42, 2.06], [5.06, 0.62, 8.76], [1.64, 7.29, 2.41], [1.33, 4.55, 10.54], [9.85, 7.62, 0.13], [7.08, 5.88, 1.44], [8.46, 2.74, 0.6], [4.79, 5.02, 6.55]], "O": [[9.41, 1.71, 2.04], [6.35, 9.65, 9.54], [8.67, 3.56, 4.57], [10.07, 8.64, 5.02], [1.61, 5.32, 3.1], [7.81, 4.02, 2.3], [0.68, 3.36, 6.38], [3.21, 8.37, 9.21], [2.11, 3.2, 1.37], [4.97, 9.39, 7.55], [9.85, 5.95, 4.3], [1.37, 5.89, 8.85], [3.69, 1.26, 7.46], [5.46, 0.23, 5.32], [7.63, 4.48, 10.45], [9.54, 6.44, 9.06], [1.05, 0.34, 1.14], [6.68, 7.45, 8.08], [3.22, 5.31, 0.46], [8.1, 0.86, 4.53], [9.07, 9.74, 0.35], [2.99, 2.87, 3.85], [10.47, 8.35, 2.28], [5.28, 8.43, 0.9], [4.09, 0.4, 10.55], [3.44, 0.62, 2.47], [9.05, 6.27, 1.88], [7.73, 7.5, 0.15], [8.93, 1.97, 6.9], [4.84, 3.4, 1.01], [10.2, 3.94, 0.92], [2.92, 3.46, 9.25], [5.6, 5.06, 2.77], [4.2, 7.12, 6.07], [5.89, 3.05, 6.0], [0.42, 3.52, 8.9], [6.35, 5.48, 5.3], [2.47, 8.68, 1.16], [8.16, 9.49, 2.78], [8.67, 1.99, 9.39], [2.89, 0.33, 5.16], [2.16, 8.83, 6.69], [0.48, 3.13, 3.82], [2.25, 8.74, 3.84], [0.78, 6.41, 0.74], [0.34, 0.49, 3.8], [8.54, 4.54, 7.62], [8.99, 9.61, 7.96], [6.96, 7.11, 3.12], [3.26, 3.53, 6.42], [1.22, 0.85, 8.94], [5.73, 6.05, 10.34], [4.04, 5.91, 8.3], [0.52, 8.79, 9.72], [6.96, 1.2, 0.79], [5.52, 2.3, 3.49], [5.66, 2.48, 9.23], [6.07, 4.58, 8.1], [6.78, 0.75, 7.63], [4.97, 8.72, 4.12], [5.84, 10.35, 2.45], [3.71, 6.88, 2.64], [3.83, 5.1, 4.58], [0.36, 0.66, 6.44], [1.41, 5.9, 6.31], [7.38, 8.85, 5.35]], "Ti": [[6.89, 10.24, 4.19]], "Zr": [[10.55, 5.0, 7.65], [7.17, 9.33, 7.33], [2.0, 9.92, 10.19], [3.59, 4.6, 2.32], [7.61, 5.87, 8.94], [8.94, 7.63, 3.73], [9.81, 1.91, 5.08], [1.7, 1.73, 2.61], [4.0, 9.21, 2.37], [7.27, 2.77, 7.82], [7.07, 9.6, 0.85], [5.13, 7.89, 9.53], [9.86, 0.7, 8.25]]}}, "density": {"method": "The volume that VASP's r²SCAN+rVV10 gave after the learned potential's quench.", "known_error": "It was 4% from the measured density (root mean square) in 45 oxide glasses and dense films.", "g_per_cm3": 7.88}, "thermal_conductivity": {"method": "Calculated by the harmonic theory of Allen and Feldman, in r²SCAN+rVV10 without spin, by our plane-wave PAW DFT code. That relaxed the cell's atoms again at its volume, to 0.003 eV/Å, and found its force constants by perturbation theory, at 500 eV and Γ. They were interpolated to 4×4×4 wavevectors, with the long-ranged forces of the Born charges. A mode's diffusivity sums its couplings to the others by the heat flux, and we gave that sum's delta function a Gaussian's standard deviation of 1.2 meV, which is four spacings of the lower half of the modes. The modes have Bose–Einstein statistics, and the structure is frozen at every temperature. Anharmonicity, the long free paths of sound waves, any electrons' heat and a film's interfaces are left out.", "known_error": "It usually reads low, and it failed its check on films. For about 55 bulk oxide glasses at room temperature, it gave a median 0.8 of the measured value, and 0.65 to 1.1 for eight in ten. About a quarter of those were measured as diffusivities, which we multiplied by our own heat capacities. For 19 oxide and nitride films the median was 0.8 too, but that range was 0.5 to 1.6, and it predicted the changes between one laboratory's films no better than assuming none. In–Zn and In–Ga–Zn oxides read 0.45 to 0.75, and no oxide of Hf or Zr could be checked. Other temperatures are nearly unchecked, and the cold values can be much lower still, as Si₃N₄'s was at 100 K.", "at_300_k_w_per_m_k": 0.936, "along_x_y_and_z_at_300_k_w_per_m_k": [0.956, 0.952, 0.899], "by_temperature_w_per_m_k": {"100 K": 0.436, "150 K": 0.623, "200 K": 0.764, "250 K": 0.865, "300 K": 0.936, "400 K": 1.02, "500 K": 1.07, "600 K": 1.1}}, "dielectric_response": {"method": "Perturbation theory in r²SCAN+rVV10 by our DFT code, on a shifted 2×2×2 mesh, with the ions' part from the harmonic modes at Γ. One soft mode can dominate that part in a cell.", "known_error": "These weren't themselves checked against measurements. In 356 oxide cells both constants were a median 2% above those of a method in VASP, whose static constant erred by about 25% against measured oxides. That one was 1.6 to 1.8 times too high for five of nine films with much La or Zr, and only 0.4 to 0.6 of the four highest measured constants, those of Nb₂O₅, SrTa₂O₆, LaLuO₃ and a bismuth borate.", "electronic_dielectric_constant": 4.62, "static_dielectric_constant": 21.5, "mean_born_charges_e": {"Hf": 5.08, "O": -2.56, "Ti": 4.87, "Zr": 5.19}}, "notes_on_the_results": {"remarks": ["1 of the 6 melts showed Bragg peaks at first, and ended amorphous only when cooled again, faster."]}, "run_times": ["r²SCAN+rVV10 relaxation, perturbation theory with a field and Allen–Feldman sums in our DFT code (99 atoms): 730 s on 16 vCPUs (AMD EPYC)."]}